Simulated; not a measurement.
{"reaction": "Ge(nBu)Cl3 → GeCl3 + nBu", "what": "Loss of nBu from butyltrichlorogermane as a radical, in the gas", "ligands": {"nBu": "butyl"}, "about": "Each species is calculated as one uncharged molecule in vacuum, in its lowest form found, whatever its form in a real solid, liquid or vapour. Molecules are chosen to fill series, and some have never been made.", "series": ["Loss of nBu from M(nBu)Cl3 as a radical, in the gas", "Loss of X from GeCl3X as a radical, in the gas"], "method": {"program": "The DFT code, in Gaussian basis sets, with all electrons and scalar relativity (X2C).", "structures": "Shapes, conformers and spins were searched with the learned potential OrbMol-v2. The lowest few of each spin were then relaxed in PBE0-D3(BJ), which also gave the harmonic vibrations. That used x2c-TZVPPall on C and H, and the energies' basis on other atoms.", "energies": "Single points on those structures, each with a search for lower electronic states, in x2c-TZVPPall (quadruple zeta from K on) with added diffuse functions, and with no counterpoise correction. Open shells are unrestricted, and so is a singlet where that lowers it. Each species has the spin that is lowest in ωB97M-V, which is the main method. ωB97M(2) is a double hybrid.", "CCSD(T)": "On restricted Hartree–Fock orbitals, in x2c-TZVPPall, plus MP2's change on going to x2c-QZVPPall with added diffuse functions. Hf to Hg instead have cc-pwCVTZ-PP and cc-pwCVQZ-PP, with core potentials. The valence is correlated, with any shells just under it, and the rest is frozen. It isn't extrapolated to a complete basis.", "thermal_terms": "An ideal gas at 1 bar, of rigid rotors with PBE0-D3(BJ)'s unscaled harmonic vibrations. The entropy of modes under about 100 cm⁻¹ is damped by Grimme's formula. Only one conformer counts, so entropies and free energies of floppy molecules are rough. All the methods share these terms, and the spin–orbit shift.", "charges_and_bond_orders": "Intrinsic charges and spin populations come from the DFT code's own form of intrinsic atomic orbitals, and bond orders are Wiberg–Mayer indices in similar orbitals.", "spin_orbit_coupling": "Only degenerate radicals' first-order lowering is counted, from their PBE0 orbitals, or for a free atom from the DFT code's built-in PBE atom."}, "check_against_measurements": "On 36 measured main-group bond enthalpies (nearly all to H, halogens or alkyls, and none of them to Ga or In), ωB97M-V is off by a mean of 10 kJ/mol (3.1%), and passes the marks that were set beforehand. Its changes between like molecules are 18% off, and 40 of the 40 clear ones have the right sign. The other methods' mean errors are PBE0-D3(BJ) 4.7% on 39, r²SCAN-D4 5.4% on 39, ωB97M(2) 3.3%, CCSD(T) 3.3% on 38. Cases that the two ωB97M functionals were probably fitted to don't count for those.", "check_of_the_search": "Of 139 random reactions that were searched again, with 2.5 times the effort and other random starts, 0 of 263 species and 2 of 32 saddles came out over 4 kJ/mol lower. The largest fall in a barrier was 41 kJ/mol (13%). The reaction enthalpies moved by a mean of 0.1 kJ/mol (0.04%). That leaves out 1 whose repeat hadn't ended.", "products_less_reactants": {"enthalpy_at_298_K_kJ_per_mol": {"ωB97M-V": 319.4, "PBE0-D3(BJ)": 309.2, "r²SCAN-D4": 290.1, "ωB97M(2)": 332.9, "CCSD(T)": 332.8}, "agreement": "The 5 values agree on its sign. They span 43 kJ/mol, or 13% of ωB97M-V's.", "its_parts_kJ_per_mol": {"ωB97M-V electronic energy": 334.2, "spin–orbit shift": 0.0, "PBE0-D3(BJ) zero-point energy": -17.2, "heating to 298 K": 2.5}, "PBE0-D3(BJ)_entropy_at_298_K_J_per_mol_K": 198, "ωB97M-V_Gibbs_energy_at_1_bar_kJ_per_mol": {"298 K": 260, "500 K": 218, "700 K": 176}, "D3(BJ)_dispersion's_part_of_PBE0's_value_kJ_per_mol": 14.0}, "the_broken_bond_in_PBE0-D3(BJ)": {"ligand": "nBu", "distances_Å": {"Ge–C": 1.929}, "bond_order": 0.88, "relaxed_force_constant_N_per_m": 262, "ligand's_intrinsic_charge_e": -0.14, "ligand's_Bader_charge_e": -0.21, "electronic_energy_to_part_the_unrelaxed_fragments_kJ_per_mol": 351, "their_relaxation_afterwards_kJ_per_mol": {"the rest": -1, "the ligand": -27}}, "ceilings_on_the_rate": {"method": "A rough ceiling, as no path was searched: the equilibrium constant, times the rate at which the two products would rejoin if every collision of hard spheres 5 Å across did so, and at most kT/h. A barrier to rejoining, a change of spin or the need to line up makes the real rate lower, perhaps by powers of ten. It's the forward rate alone, in the high-pressure limit, so a small molecule at a reactor's pressure can be far slower, and a surface far faster. The rates aren't checked against measurements, and an error of 10 kJ/mol changes one 8-fold at 300 °C. The methods share their entropies, whose error can be tenfold too, and isn't in the spread.", "200 °C": {"log10_of_the_rate_per_s": {"ωB97M-V": -15.0, "PBE0-D3(BJ)": -13.8, "r²SCAN-D4": -11.7, "ωB97M(2)": -16.4, "CCSD(T)": -16.4}, "spread_across_methods_in_powers_of_ten": 4.7, "in_ωB97M-V": {"set_by": "the products' parting", "ΔH_kJ_per_mol": 319, "log10_of_the_prefactor_of_exp(−ΔH/RT)_per_s": 20.3}}, "300 °C": {"log10_of_the_rate_per_s": {"ωB97M-V": -8.8, "PBE0-D3(BJ)": -7.8, "r²SCAN-D4": -6.1, "ωB97M(2)": -10.0, "CCSD(T)": -10.0}, "spread_across_methods_in_powers_of_ten": 3.9, "in_ωB97M-V": {"set_by": "the products' parting", "ΔH_kJ_per_mol": 318, "log10_of_the_prefactor_of_exp(−ΔH/RT)_per_s": 20.2}}, "400 °C": {"log10_of_the_rate_per_s": {"ωB97M-V": -4.4, "PBE0-D3(BJ)": -3.6, "r²SCAN-D4": -2.1, "ωB97M(2)": -5.5, "CCSD(T)": -5.5}, "spread_across_methods_in_powers_of_ten": 3.3, "in_ωB97M-V": {"set_by": "the products' parting", "ΔH_kJ_per_mol": 317, "log10_of_the_prefactor_of_exp(−ΔH/RT)_per_s": 20.2}}}, "species": [{"species": "Ge(nBu)Cl3", "name": "butyltrichlorogermane", "formula": "C4H9Cl3Ge", "spin": "singlet", "starts_relaxed": {"by the learned potential": 32, "by DFT, until clearly higher": 3}, "in_PBE0-D3(BJ)": {"bonds_to_the_centre": [{"ligand": "nBu", "count": 1, "distances_Å": {"Ge–C": 1.929}, "bond_order": 0.88, "relaxed_force_constant_N_per_m": 262, "ligand's_intrinsic_charge_e": -0.14}, {"ligand": "Cl", "count": 3, "distances_Å": {"Ge–Cl": 2.138}, "bond_order": 0.87, "relaxed_force_constant_N_per_m": 249, "ligand's_intrinsic_charge_e": -0.3}], "angles_degrees": {"C–Ge–Cl": [111, 112], "Cl–Ge–Cl": [107]}, "centre's_charge_e": {"intrinsic": 1.04, "Bader": 1.84}, "dipole_moment_D": 3.34, "highest_filled_level_eV": -8.78, "orbital_gap_eV": 7.47, "zero_point_energy_kJ_per_mol": 333.6, "entropy_at_298_K_J_per_mol_K": 457, "strongest_harmonic_infrared_bands_[cm⁻¹,km/mol]": [[407, 31], [431, 172], [3046, 48], [3119, 42], [3126, 28]], "atoms_Å": "Ge 0.000 0.000 0.000; C 0.712 -5.005 1.905; C 1.246 -3.976 0.925; C 0.458 -2.674 0.961; C 1.001 -1.649 -0.021; H 1.287 -5.931 1.864; H 0.754 -4.631 2.930; H -0.330 -5.251 1.687; H 1.222 -4.382 -0.091; H 2.298 -3.765 1.144; H -0.593 -2.881 0.738; H 0.483 -2.263 1.975; H 2.036 -1.377 0.200; H 0.963 -2.011 -1.052; Cl 0.014 0.899 1.940; Cl -2.047 -0.326 -0.524; Cl 0.789 1.433 -1.373"}}, {"species": "GeCl3", "name": "germanium trichloride", "formula": "Cl3Ge", "spin": "doublet", "⟨S²⟩_in_ωB97M-V": 0.754, "starts_relaxed": {"by the learned potential": 16, "by DFT, until clearly higher": 3}, "in_PBE0-D3(BJ)": {"bonds_to_the_centre": [{"ligand": "Cl", "count": 3, "distances_Å": {"Ge–Cl": 2.149}, "bond_order": 0.96, "relaxed_force_constant_N_per_m": 230, "ligand's_intrinsic_charge_e": -0.26}], "angles_degrees": {"Cl–Ge–Cl": [109]}, "centre's_charge_e": {"intrinsic": 0.78, "Bader": 1.49}, "centre's_intrinsic_spin_population": 0.59, "dipole_moment_D": 1.15, "highest_filled_level_eV": -7.64, "orbital_gap_eV": 2.95, "zero_point_energy_kJ_per_mol": 9.8, "entropy_at_298_K_J_per_mol_K": 336, "strongest_harmonic_infrared_bands_[cm⁻¹,km/mol]": [[128, 3], [162, 4], [379, 9], [418, 183]], "atoms_Å": "Ge 0.000 0.000 0.000; Cl 1.586 -1.138 -0.899; Cl 0.638 2.044 0.179; Cl -0.378 -0.783 1.965"}}, {"species": "nBu", "name": "butyl radical", "formula": "C4H9", "smiles": "[CH2]CCC", "spin": "doublet", "⟨S²⟩_in_ωB97M-V": 0.753}], "run_times": ["search over shapes, conformers and spins, with the learned potential OrbMol-v2, 3 runs (4 to 17 atoms): 15 to 94 s each on 4 vCPUs (AMD EPYC).", "PBE0-D3(BJ) relaxations and vibrations, in the DFT code (17 atoms): 331 s on 8 vCPUs (AMD EPYC).", "single points in four functionals, with PBE0's charges and bond orders, in the DFT code (17 atoms): 132 s on 8 vCPUs (AMD EPYC).", "PBE0-D3(BJ) relaxations and vibrations, in the DFT code, 2 runs (4 to 13 atoms): 25 to 241 s each on 4 vCPUs (AMD EPYC).", "single points in four functionals, with PBE0's charges and bond orders, in the DFT code, 2 runs (4 to 13 atoms): 35 to 41 s each on 4 vCPUs (AMD EPYC).", "CCSD(T) in a triple-zeta basis, and MP2 in a quadruple-zeta one, in the DFT code (17 atoms): 645 s on 16 vCPUs (Intel Xeon).", "CCSD(T) in a triple-zeta basis, and MP2 in a quadruple-zeta one, in the DFT code, 2 runs (4 to 13 atoms): 48 to 103 s each on 8 vCPUs (AMD EPYC).", "PBE0-D3(BJ) single points of the two unrelaxed fragments, in the DFT code (4 atoms): 9 s on 4 vCPUs (AMD EPYC)."]}